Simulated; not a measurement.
{"formula": "HfPd5", "space_group": "C2/m", "property": "Bader charges", "method": {"name": "r²SCAN, with Bader's analysis of the density", "program": "our DFT code", "known_error": "In our tests on over 100 crystals, our DFT code's and VASP's mean charges of an element differed by 0.01 e in the median, and by about 0.3 e at most, in perchlorates, where our DFT code's match a calculation with all the electrons."}, "notes": ["Sites are numbered by element in the order of the structure's list, and are given only where an element's atoms differ by 0.05 e or more.", "A Bader charge is not an oxidation state: in a salt it's usually smaller, and in an alloy it also counts how the atoms share the space.", "Our own script averages the atoms' charges, and gives any maximum of the density on a bond between two like atoms of a non-metal or metalloid to those atoms.", "Electrons between the atoms, as in an electride, count as an atom's unless the density has a maximum there.", "The values leave out spin–orbit coupling."], "values": {"mean_charges_e": {"Hf": 1.87, "Pd": -0.37}, "charges_of_unlike_sites_e": {"Pd1": -0.3, "Pd2": -0.45, "Pd3": -0.34}, "mean_basin_volumes_Å3": {"Hf": 12.3, "Pd": 16.2}}, "structure": {"cell": {"a": 8.86, "b": 3.954, "c": 5.604, "beta": 107.98}, "sites": [["Hf", "2a", 0, 0, 0], ["Pd", "2c", 0, 0, 0.5], ["Pd", "4i", 0.3349, 0, 0.1709], ["Pd", "4i", 0.3346, 0, 0.6724]], "relaxed_in": "r²SCAN", "starting_structure": "a calculated one from the Alexandria database"}, "ground_state": {"method": "r²SCAN", "program": "our DFT code", "energy_above_hull_meV_per_atom": 21, "magnetic_order": "none"}, "notes_on_the_results": {"notes": ["The remaining notes are on the crystal's structure and ground state.", "The crystal lies 21 meV per atom above another structure of this formula, one from the Materials Project in space group Cmmm."]}, "run_times": {"this_property": ["Our DFT code, r²SCAN single point with Bader charges (6 atoms, 972 k-points): 33 s on 4 vCPUs (AMD EPYC)."]}}